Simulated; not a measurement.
{"formula": "CoInCr4Se8", "space_group": "F-43m", "property": "magnetic moments under pressure", "method": {"name": "r²SCAN, from cells of slightly less and more volume with the shape and atoms relaxed, at 0 K", "program": "dft", "known_error": "In our tests of r²SCAN on three strongly magnetic metals, the net moment's fall with pressure was within 12% of the measured one in two of them, but three times too small in YFe₂, and in 29 crystals whose d ln m/d ln V was 1 or more, another meta-GGA found no magnetic order in half, and typically differed by a factor of two in the rest."}, "notes": ["The remaining notes are on the crystal's structure and ground state.", "Without a U, r²SCAN can turn an insulating sulfide or selenide with moments into a metal, as r²SCAN did GaV₄S₈ in our tests, though most such metals had no gap in HSE06 either.", "r²SCAN can give a metal moments that are too large, or that the real one lacks, and can choose the wrong order."], "caution": "Some of these results are doubtful; see the notes after them.", "structure": {"cell": {"a": 10.653}, "sites": [["Co", "4a", 0, 0, 0], ["In", "4c", 0.25, 0.25, 0.25], ["Cr", "16e", 0.6288, 0.6288, 0.6288], ["Se", "16e", 0.3894, 0.3894, 0.3894], ["Se", "16e", 0.8677, 0.8677, 0.8677]], "relaxed_in": "r²SCAN", "starting_structure": "a calculated one, made by putting other elements into a structure from the Materials Project or the Crystallography Open Database and relaxing it with the learned potential PET-OMat"}, "values": {"log_moment_slope_with_log_volume": 0.51, "hydrostatic_bulk_modulus_GPa": 71.9}, "ground_state": {"method": "r²SCAN", "program": "dft", "energy_above_hull_meV_per_atom": 6, "magnetic_order": "ferrimagnetic"}, "notes_on_the_results": {"notes": ["With 2% less and more volume (steps of 0.02 in ln V), and the shape and atoms relaxed, in the same magnetic order, the pressure changes by +1.50 and −1.37 GPa, which is a bulk modulus of 71.9 GPa.", "The integral of the spin density's size, which is 1.22 μB per atom, changes by −1.03% when squeezed and by +1.03% when stretched, so d ln m/d ln V is 0.51. The net moment doesn't change.", "Its elastic constants didn't settle whether the structure is mechanically stable, and these results are for it with its symmetry kept.", "The remaining notes are on the crystal's structure and ground state.", "The ground state's Fermi level lies about 0.6 eV above a gap of about 0.3 eV, with 1 electron between them for every 14 atoms."]}, "run_times": {"this_property": ["r²SCAN relaxation in a fixed cell, 3 runs (14 atoms, 7×7×7 k-mesh, spin-polarised): from 32 s (3 steps) to 39 s (4 steps) on 16 vCPUs (AMD EPYC), summing to 1.8 min."]}}